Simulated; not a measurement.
{"formula": "FrYZnPo3", "space_group": "Cmcm", "property": "relaxed structure and formation energy", "method": {"name": "r²SCAN+rVV10", "program": "our DFT code", "known_error": "On compounds with a large volume per atom in our tests, it missed measured formation enthalpies by 0.06 eV per atom and volumes by 1.7% on average."}, "notes": ["A learned potential took the relaxation's first steps, and DFT finished it. No distortion of lower symmetry was looked for, except any that an order of spins or orbitals brings, so the crystal may be unstable against one.", "The values with spin–orbit coupling rest on a further run, with no atom moved. All the others leave it out. In our tests on six compounds, our DFT code and VASP differed by 0.01 eV per atom on average in the coupling's effect on the formation energy.", "The hull is built from a list of measured and predicted phases of these elements, in the same method. Most of those were relaxed by a learned potential and then loosely by DFT, which in a few left the potential's cell as it was.", "The density takes Po's mass number as 209.", "A label such as Po1 counts that element's sites, in the structure's order.", "Our list of phases has no other structure of this formula, so none was compared.", "Nearly all the compounds of Fr and Po from which the hull is built are copies of like elements' compounds, so a missing competing phase is likelier than usual.", "Polonium and francium have no stable isotopes, so this crystal is radioactive.", "Its two gaps alone don't show whether spin–orbit coupling has inverted the bands.", "Without spin–orbit coupling, the gap in r²SCAN+rVV10 of a compound of Pb, Bi or Po can be far wider than the real one, as it is in PbTe and Bi₂Te₃.", "With spin–orbit coupling a gap in r²SCAN+rVV10 is usually too narrow, unless the bands are inverted, so it needn't be nearer the real one than the gap without."], "values": {"formation_energy_eV_per_atom": -1.039, "energy_above_hull_meV_per_atom": 0, "band_gap_eV": 1.19, "gap_is_direct": true, "least_direct_gap_eV": 1.19, "density_g_per_cm3": 7.21, "volume_Å3_per_atom": 38.56, "magnetic_order": "none", "formation_energy_with_spin_orbit_eV_per_atom": -0.941, "band_gap_with_spin_orbit_eV": 0.48, "least_direct_gap_with_spin_orbit_eV": 0.48, "dimensions_of_bonding": 3, "is_polar": false, "nearest_neighbours_Å": {"Zn–Po": 2.73, "Y–Po": 3.14, "Fr–Po": 3.94}, "neighbours": {"Fr": "8 Po (2 at 3.94, 4 at 3.95 and 2 at 4.20 Å), 2 Zn at 4.33 Å and 2 Fr at 4.48 Å", "Y": "6 Po (2 at 3.14 and 4 at 3.17 Å) [octahedron]", "Zn": "4 Po (2 at 2.73 and 2 at 2.83 Å), 4 Y at 3.79 Å and 2 Fr at 4.33 Å", "Po1": "2 Zn at 2.83 Å (105° apart), 2 Y at 3.14 Å and 2 Fr at 3.94 Å", "Po2": "1 Zn at 2.73 Å, 2 Y at 3.17 Å and 3 Fr (2 at 3.95 and 1 at 4.20 Å)"}, "lowest_mixture_of_other_formulas": [{"formula": "FrYPo2", "space_group": "P6_3/mmc", "share_of_atoms": 0.667, "formation_energy_eV_per_atom": -1.363, "structure_is_by_analogy": true}, {"formula": "ZnPo", "space_group": "F-43m", "share_of_atoms": 0.333, "formation_energy_eV_per_atom": -0.272}], "energy_above_that_mixture_meV_per_atom": -40}, "structure": {"cell": {"a": 4.484, "b": 17.358, "c": 11.892}, "sites": [["Fr", "4c", 0, 0.2543, 0.25], ["Y", "4a", 0, 0, 0], ["Zn", "4c", 0, 0.5406, 0.25], ["Po", "4c", 0, 0.9411, 0.25], ["Po", "8f", 0, 0.3766, 0.5545]], "relaxed_in": "r²SCAN+rVV10", "before_relaxation": {"source": "a guess, made by putting other elements into another crystal's structure, with its cell estimated from like compounds, by learned potentials and a fit to DFT's volumes", "space_group": "Cmcm", "cell": {"a": 4.56, "b": 17.556, "c": 12.057}, "sites": [["Fr", "4c", 0, 0.2546, 0.25], ["Y", "4a", 0, 0, 0], ["Zn", "4c", 0, 0.5354, 0.25], ["Po", "4c", 0, 0.9394, 0.25], ["Po", "8f", 0, 0.3789, 0.5595]]}}, "notes_on_the_results": {"notes": ["The formation energy is relative to bcc Fr (a calculated form, as the solid has never been made), hcp Y (ferromagnetic in r²SCAN+rVV10, unlike the real metal; the moments lower that metal by about 40 meV per Y atom), hcp Zn and simple cubic Po.", "The relaxed crystal is itself among the listed phases, one built by analogy with a form of CsYZnTe₃.", "No moments survive from a start with parallel spins.", "The band gap is direct, at Γ."]}, "run_times": {"relaxation_and_ground_state": ["The learned potential PET-MAD, first guess at the structure, which DFT may not use (12 atoms): 14 s on 4 vCPUs (AMD EPYC).", "Our DFT code, r²SCAN+rVV10 single point, 2 runs (12 atoms): 59 s (20 k-points) and 1.9 min (24 k-points, spin-polarised) on 4 vCPUs (Intel Xeon).", "Our DFT code, r²SCAN+rVV10 relaxation, 2 runs (12 atoms): 48 s (120 k-points, 3 steps) and 6.6 min (24 k-points, 19 steps) on 16 vCPUs (Intel Xeon).", "Our DFT code, r²SCAN+rVV10 single point with band energies (12 atoms, 24 k-points, bands at 48 k-points): 22 s on 16 vCPUs (Intel Xeon).", "Our DFT code, r²SCAN+rVV10 single point with band energies (12 atoms, 24 k-points, bands at 4 k-points): 67 s on 4 vCPUs (Intel Xeon).", "Our DFT code, r²SCAN+rVV10+SOC single point with band energies, 2 runs (12 atoms, 20 k-points): 2.0 min (bands at 7 k-points) and 16 min (with a search for the band edges over many further k-points) on 16 vCPUs (Intel Xeon).", "Together these used 7.3 vCPU-hours."]}}